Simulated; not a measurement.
{"formula": "Ba3Sr2CaTe6", "space_group": "C2/m", "property": "band gap under pressure", "method": {"name": "r²SCAN+rVV10, from cells of slightly less and more volume with the shape and atoms relaxed, at 0 K", "program": "dft", "known_error": "In our tests of r²SCAN on nine mostly stiff crystals without moments, the gap's dE/d ln V was on average 1.0 eV from the measured one and its dE/dP 7 meV per GPa, though a soft crystal's error per GPa can be many times that."}, "notes": ["The slopes leave out spin–orbit coupling, which can change them.", "The remaining notes are on the crystal's structure and ground state.", "The gap in r²SCAN+rVV10 is typically 20 to 30% too narrow, by our tests.", "With spin–orbit coupling a gap in r²SCAN+rVV10 is usually too narrow, so it needn't be nearer the real one than the gap without."], "structure": {"cell": {"a": 20.933, "b": 4.799, "c": 9.611, "beta": 103.37}, "sites": [["Ba", "2a", 0, 0, 0], ["Ba", "4i", 0.3326, 0, 0.6656], ["Sr", "4i", 0.3344, 0, 0.1681], ["Ca", "2c", 0, 0, 0.5], ["Te", "4i", 0.1603, 0, 0.5886], ["Te", "4i", 0.1697, 0, 0.0762], ["Te", "4i", 0.4979, 0, 0.266]], "relaxed_in": "r²SCAN+rVV10", "starting_structure": "a calculated one from the Alexandria database"}, "values": {"gap_slope_with_pressure_meV_per_GPa": -66.8, "gap_slope_with_log_volume_eV": 2.34, "least_direct_gap_slope_with_log_volume_eV": 2.14, "hydrostatic_bulk_modulus_GPa": 35.0}, "ground_state": {"method": "r²SCAN+rVV10", "program": "dft", "energy_above_hull_meV_per_atom": 17, "band_gap_eV": 1.89, "band_gap_with_spin_orbit_eV": 1.63, "magnetic_order": "none"}, "notes_on_the_results": {"notes": ["With 2% less and more volume (steps of 0.02 in ln V), and the shape and atoms relaxed, the pressure changes by +0.73 and −0.67 GPa, which is a bulk modulus of 35.0 GPa. Each 1% of volume changes a by 0.33%, b by 0.34% and c by 0.32%, and the angles too.", "The r²SCAN+rVV10 gap changes by −48 meV when squeezed and by +46 meV when stretched, so dE/d ln V is 2.34 eV and dE/dP is −66.8 meV per GPa.", "The least direct gap changes by −44 meV when squeezed and by +42 meV when stretched, so its dE/d ln V is 2.14 eV and its dE/dP is −61.2 meV per GPa."]}, "run_times": {"this_property": ["r²SCAN+rVV10 relaxation in a fixed cell, 7 runs (12 atoms, 96 k-points): from 15 s (1 step) to 34 s (4 steps) on 16 vCPUs, summing to 2.5 min.", "r²SCAN+rVV10 single point with band energies, 3 runs (12 atoms, 24 k-points, bands at 27 k-points): 8 to 11 s each on 16 vCPUs (AMD EPYC), summing to 30 s.", "Together these used 47 vCPU-minutes."]}}